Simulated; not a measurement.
{"step": "AlHF* → AlH* + F*", "face": "W(110)", "about": "Part of a network of reactions for the thermal atomic layer deposition of W on itself. The slab was cut from the crystal at rev-vdW-DF2's lattice (a = 3.172 Å), and is 6.7 Å thick, with its lowest 50% of atoms held. In rev-vdW-DF2's tests of this slab with Cl, CO and an adatom, a finer k-mesh than the energies' moved an energy of adsorption by up to 0.04 eV (2.1%), a wider cell (where the site was the same) by 0.010 eV (0.5%), and more held layers by 0.02 eV (0.8%), where the percentages are of those energies' mean size.", "method": "Plane-wave PAW DFT in our DFT code. rev-vdW-DF2 made the structures and vibrations, from starts that learned potentials proposed, and r²SCAN+rVV10, optB88-vdW and RPBE are single points on those structures. optB88-vdW is close kin to rev-vdW-DF2, so their agreement shows little, and RPBE has no dispersion, so it binds large fragments too weakly. A star marks what is adsorbed. Each fragment is alone in its cell on a clean face, where a film that grows is crowded and rough. Energies are electronic, with no zero-point energy unless they say so. The slab is W64, with its lowest 32 atoms held, in a cell of 1.14 nm² by 22.5 Å, with a dipole correction. Its k-mesh is 3×3 for structures and 3×3 for energies, which are extrapolated from a Gaussian smearing of 0.2 eV. Each energy had a search for lower electronic states. rev-vdW-DF2's also tested for a magnet, and the other methods have spin only where it found one. Wavenumbers are with the slab held still, so by the reduced mass the stretch of a bond to one of its atoms is too low, by up to about half where that atom is much the lighter. Reactants and products are each at their lowest found, and apart, from runs that aren't among those timed here. Atoms count as bonded within 1.22 times the sum of their covalent radii plus 0.1 Å, and hollows of different stacking aren't told apart.", "search": "The learned potential PET-MAD began 18 scans and 40 guesses with the bonds half made, and refined the lowest, which it also tried at 24 other places. Another learned potential climbed from 32 copies of the lowest tops. DFT tried 3 of the lowest paths, and a lower one may exist. Moves between sites and conformers are taken to be faster than the step. One calculator jumped between all these structures, which is the likely cause of any warning on its trajectory's energy.", "known_errors": ["Against 15 barriers of small molecules on Ru, Rh, Ir and NiAl, derived from measurements (three are those of functionals that match molecular beams, one of them RPBE), the mean absolute error was 0.41 eV (46% of the mean size) in rev-vdW-DF2, 0.50 (55%) in r²SCAN+rVV10, 0.35 (39%) in optB88-vdW and 0.16 (18%) in RPBE. On average rev-vdW-DF2 put the 7 from the gas 0.56 eV (77%) too low, the 5 splittings on the surface 0.29 eV (31%) too low and the 3 recombinations 0.28 eV (22%) too high. In rev-vdW-DF2, 29 differences between them of over 0.2 eV (0.87 on average) were 58% off, and 86% had the right sign. So rev-vdW-DF2 missed our pass mark (0.2 eV and 25%, with differences under 50% off and 85% right in sign). RPBE met it. Trends between faces are barely tested. No measured case had a halogen, a precursor or a large ligand, or was on Mo or a silicide.", "In all 26 whole reactions that were checked against tabulated enthalpies (of metal halides, carbonyls and RuO₄), all four methods put the way from the gaseous precursor to the film too far uphill, by a mean 1.6 to 1.9 eV a molecule (47% to 57% of the mean size). Their spread doesn't show this error, and how it's shared among the steps is unknown.", "A random 162 steps were searched again on PET-MAD alone, about three times as hard and from another seed. In rev-vdW-DF2 its top was over 0.1 eV lower (about 14% of a typical barrier) in 24, and that much higher in 11. Only 10 of the lower ones were converged saddles that lead to the products, and those were at most 0.5 eV lower.", "As a test of the program alone, VASP made r²SCAN+rVV10 single points on the same structures for 1099 steps of smaller fragments without spin. Its barriers differed from our DFT code's by a mean 0.004 eV (0.6% of their mean size), and by at most 0.03."], "outcome": "The top is a saddle that was converged on DFT's forces, with a negative curvature along its mode. DFT relaxations from its two sides gave the structures before and after it. Those could stop at 0.05 eV/Å, so either may be a shelf and no true minimum.", "top_above_the_reactants_eV": {"rev-vdW-DF2": 1.16, "r²SCAN+rVV10": 1.26, "optB88-vdW": 1.17, "RPBE": 1.38, "range": "0.22 eV, 18% of their mean size (0.10 eV without RPBE)"}, "reaction_energy_eV": {"rev-vdW-DF2": 0.98, "r²SCAN+rVV10": 1.01, "optB88-vdW": 1.0, "RPBE": 1.25, "range": "0.27 eV, 25% of their mean size (0.03 eV without RPBE)", "signs": "agree"}, "rates": {"about": "By transition-state theory, at kT/h over the highest in free energy of the top and the two sides, with no tunnelling, diffusion or count of equivalent paths. Where two fragments meet, a constant is per site, and is to be multiplied by both coverages. The adsorbate's atoms vibrate harmonically on a rigid slab, with imaginary modes and those under 50 cm⁻¹ raised to that, which understates the entropy of what is loosely bound.", "°C": [200, 300, 400], "forward": {"rev-vdW-DF2_zero_point_change_to_the_top_eV": -0.03, "rev-vdW-DF2_prefactor_over_the_top_at_300_°C_per_s": "1.2e+12", "log10_rate_constant_per_s": {"rev-vdW-DF2": [0.0, 2.2, 3.6], "r²SCAN+rVV10": [-1.0, 1.3, 2.9], "optB88-vdW": [-0.1, 2.0, 3.6], "RPBE": [-2.3, 0.2, 2.0], "range": [2.3, 2.0, 1.6], "range_without_RPBE": [1.0, 0.9, 0.7]}}, "backward": {"rev-vdW-DF2_zero_point_change_to_the_top_eV": 0.0, "rev-vdW-DF2_prefactor_over_the_top_at_300_°C_per_s": "1.8e+12", "log10_rate_constant_per_s": {"rev-vdW-DF2": [10.3, 10.6, 10.9], "r²SCAN+rVV10": [9.6, 10.1, 10.4], "optB88-vdW": [10.4, 10.7, 11.0], "RPBE": [10.8, 11.1, 11.3], "range": [1.2, 1.0, 0.9], "range_without_RPBE": [0.8, 0.6, 0.6]}}}, "in_rev-vdW-DF2": {"apart": {"AlHF*": "Al to 4 W; H to 1 W", "AlH*": "Al to 4 W; H to 1 W", "F*": "F to 2 W"}, "along_the_path": {"before": {"eV_against_the_top_on_the_structures_mesh": -1.17, "parting_Al1–F2_Å": 1.66, "bonded": "Al to 4 W; H to 1 W"}, "top": {"eV_against_the_top_on_the_structures_mesh": 0.0, "parting_Al1–F2_Å": 3.21, "bonded": "Al to 4 W; F to 1 W; H to 1 W"}, "after": {"eV_against_the_top_on_the_structures_mesh": -0.21, "parting_Al1–F2_Å": 3.63, "bonded": "Al to 4 W; F to 2 W; H to 1 W"}}, "at_the_top": {"bonds_to_the_slab_Å": {"Al1–W(s)": [2.59, 2.62, 2.78, 3.17], "F2–W(s)": [1.96], "H3–W(s)": [1.85]}, "own_bonds_Å": {"Al1–H3": 1.81}, "bader_charge_e": -0.35, "bader_charges_e": {"Al1": 0.93, "F2": -0.69, "H3": -0.58}, "work_function_eV": {"clean": 5.02, "with_it": 4.86}, "d_band_centre_of_the_bonded_atoms_when_clean_eV": 0.0, "largest_move_of_a_slab_atom_Å": 0.16, "wavenumbers_cm-1": "58i 112 125 209 273 371 486 994 1396", "structure_Å": "Al1 0.00 0.00 2.03; F2 -2.79 1.59 1.99; H3 -1.55 -0.92 1.85; W(s) -1.23 -1.18 0.05; W(s) -2.09 1.46 0.16; W(s) 1.56 -1.14 0.03; W(s) 0.63 1.50 0.01"}}, "run_times": ["a search for a fragment's poses with the learned potential PET-MAD (67 atoms): 121 s on 16 vCPUs (AMD EPYC).", "a search for a step's saddles with the learned potential PET-MAD (67 atoms): 780 s on 16 vCPUs (AMD EPYC).", "rev-vdW-DF2 search for a saddle and its ends in our DFT code, with the learned potential PET-MAD choosing the steps (67 atoms): 1,419 s on 16 vCPUs (AMD EPYC).", "rev-vdW-DF2 relaxation of a slab in our DFT code (64 atoms): 78 s on 16 vCPUs (Intel Xeon).", "rev-vdW-DF2 single point on a slab in our DFT code, with a search for lower electronic states, 3 runs (64 to 67 atoms): 35 to 337 s each on 16 vCPUs (AMD EPYC, Intel Xeon).", "r²SCAN+rVV10 single point on a slab in our DFT code, with a search for lower electronic states, 2 runs (64 to 67 atoms): 196 to 317 s each on 16 vCPUs (Intel Xeon).", "optB88-vdW single point on a slab in our DFT code, with a search for lower electronic states, 2 runs (64 to 67 atoms): 58 to 75 s each on 16 vCPUs (AMD EPYC).", "RPBE single point on a slab in our DFT code, with a search for lower electronic states, 2 runs (64 to 67 atoms): 36 to 45 s each on 16 vCPUs (AMD EPYC).", "searches for saddles and their ends with a learned potential, and not DFT (67 atoms): 16 s on one shared H100.", "rev-vdW-DF2 force constants of an adsorbate by finite differences in our DFT code (67 atoms): 416 s on 16 vCPUs (AMD EPYC)."]}